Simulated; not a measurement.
{"formula": "Bi3IrO7", "space_group": "P-1", "property": "vacancy", "of": {"defect": "Ir vacancy", "site": ["Ir", "1b", 0, 0, 0.5], "ends_as": "Bi on Ir's site beside a vacancy of Bi", "charge": 0}, "method": {"name": "r²SCAN supercell, relaxed in a fixed cell", "program": "dft", "known_error": "In 25 pure metals the vacancy's energy was 0.3 eV from the measured one on average and up to 1.1 eV off; no alloy or metallic compound was checked, and of magnetic compounds only two oxides, whose O vacancies were 0.3 and 0.9 eV too high."}, "notes": ["It is in an antiferromagnetic supercell of 88 atoms that repeats every 8.8 Å.", "In the compound the chemical potential of Ir is at most its element's, and wherever it is lower, the vacancy costs less by as much.", "An element's sites are numbered in the order in which the structure lists them.", "The values leave out spin–orbit coupling.", "The remaining notes are on the crystal's structure and ground state.", "Without a U, r²SCAN can turn an insulating oxide or halide with moments into a metal.", "The magnetic orders were compared without spin–orbit coupling, which is strong on Ir, and can change which is lowest.", "r²SCAN can give a metal moments that are too large, or that the real one lacks, and can choose the wrong order."], "structure": {"cell": {"a": 6.477, "b": 7.038, "c": 7.475, "alpha": 74.51, "beta": 89.76, "gamma": 76.76}, "sites": [["Bi", "2i", 0.2409, 0.5589, 0.3595], ["Bi", "2i", 0.2655, 0.5009, 0.873], ["Bi", "2i", 0.4729, 0.0064, 0.2543], ["Ir", "1a", 0, 0, 0], ["Ir", "1b", 0, 0, 0.5], ["O", "2i", 0.0941, 0.923, 0.2691], ["O", "2i", 0.116, 0.7062, 0.6064], ["O", "2i", 0.1256, 0.7059, 0.0434], ["O", "2i", 0.2748, 0.0586, 0.9531], ["O", "2i", 0.2777, 0.0552, 0.5161], ["O", "2i", 0.4691, 0.3621, 0.175], ["O", "2i", 0.4762, 0.3376, 0.652]], "relaxed_in": "r²SCAN", "starting_structure": "a guess, made by putting other elements into another crystal's structure, and relaxing or resizing it with learned potentials"}, "values": {"formation_energy_with_its_atom_put_in_its_element_eV": 3.83, "the_same_with_no_atom_moved_eV": 9.44, "element_as": "fcc Ir (space group Fm-3m)", "change_of_net_moment_muB": 1.2}, "ground_state": {"method": "r²SCAN", "program": "dft", "energy_above_hull_meV_per_atom": 0, "magnetic_order": "antiferromagnetic"}, "notes_on_the_results": {"notes": ["Of the sites that DFT relaxed, the cheapest is Ir2.", "Relaxing moves the nearest atoms: 6 O by 0.07 to 0.19 Å outwards. One Bi atom moves into the empty site and leaves its own, so the defect is an antisite beside a vacancy of Bi. The distances that shorten by 0.4 Å or more, to under 3.6 Å, are 2 Bi–O from 4.05 to 2.08 Å, 2 Bi–O from 5.24 to 2.14 Å, 1 Bi–O from 2.58 to 2.17 Å, 1 Bi–Bi from 6.10 to 3.57 Å, 1 Bi–O from 3.26 to 2.82 Å and 1 O–O from 3.96 to 3.47 Å.", "A learned potential (PET-OMat) gave DFT its first guesses. It also pushed the atoms around this vacancy to look for other minima, and the lowest that it reached in that way led DFT to a higher form. The potential also relaxed nearby atoms of other elements into the empty site. Only its lowest result was a further starting structure for DFT, with one Bi moved in from 3.6 Å away. That led to the lowest form. No run began with a new bond between the anions around the site that the Bi left, which might lower the form with the moved Bi. A form with the site still empty could persist behind a barrier, which wasn't calculated. Such a starting structure might lower another site too. Such a search can miss a still lower form. Also relaxed: Ir2 from its first guess, 1.73 eV higher (its largest move is O's 0.80 Å and its shortest new contact is Bi–O at 2.50 Å); Ir1, 1.76 eV higher (its largest move is O's 0.79 Å and its shortest new contact is Bi–O at 2.29 Å); Ir2 from a pushed guess, 2.12 eV higher (its largest move is O's 0.83 Å and its shortest new contact is O–O at 1.42 Å). Part of that comparison is only on the relaxation's coarser k-points."]}, "run_times": {"this_property": ["The learned potential PET-OMat, relaxations of a supercell with a vacancy (87 atoms, 2 defect positions): 2.5 min on 16 vCPUs (AMD EPYC).", "r²SCAN relaxation in a fixed cell, 6 runs (87 atoms, 18 k-points, spin-polarised): from 3.5 min to 6.0 min (both of those: 8 steps) on 16 vCPUs (AMD EPYC), summing to 28 min.", "r²SCAN single point, 5 runs (spin-polarised): from 24 s (44 atoms, 36 k-points) to 11 min (87 atoms, 128 k-points) on 16 vCPUs (AMD EPYC), summing to 18 min.", "r²SCAN relaxation in a fixed cell, 2 runs (18 k-points, spin-polarised): 5.8 min (88 atoms, 6 steps) and 7.9 min (87 atoms, 8 steps) on 16 vCPUs (Intel Xeon).", "r²SCAN single point (87 atoms, 128 k-points, spin-polarised): 34 min on 32 vCPUs (Intel Xeon).", "r²SCAN single point (87 atoms, 18 k-points, spin-polarised): 2.5 min on 16 vCPUs (Intel Xeon).", "Together these used 35 vCPU-hours.", "Its runs, timed or not, include those on the perfect crystal, but not any shared ones behind its element's energy.", "Besides those, the learned potential PET-OMat, relaxations with an atom of another element moved into the empty site: 13 min on 16 vCPUs (Intel Xeon), for 64 vacancies at once."]}}